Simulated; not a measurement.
{"formula": "LaPd2Au10", "space_group": "Fmmm", "property": "orbital make-up of the electronic states", "method": {"name": "r²SCAN, with Löwdin's projections of the states", "program": "our DFT code", "known_error": "In our tests on 61 crystals, our DFT code and VASP agreed within 0.05 eV on a centre and 1 point on a share nine times in ten, but another choice of orbitals often changes a share by 10 to 60% of itself, and typically moves a centre by 0.1 eV, or by 0.3 for an early metal's d and 0.7 for a metal's p."}, "notes": ["Our DFT code projects the states on free atoms' orbitals, made orthogonal by Löwdin's method, and our own script averages over energy, so counts and shares are approximate.", "A shell's centre is the mean energy of the middle 80% of its filled states, over all its element's atoms, and its marks are the means around their 10% and 90% points. Its count includes its share of the bonds, so a formally empty shell has one too.", "Energies are from the Fermi level, and states are counted down to −12 eV, or −17 for La 5d. A shell may have gaps between its marks, so its centre is a mean and needn't be a level. Weight in a distant band can pull a mark far out, and the centre too.", "Densities of states are of both spins, and are converged to about 5%, except beside narrow peaks and in dips. Those at the Fermi level are averaged over about 0.1 eV, so beside a steep edge they take in its tail.", "The d shell of La is wide enough to take in part of the neighbours' states, so its weight in the filled states and at the Fermi level can be too high.", "The f shell of La is empty in the free atom, so its count is mixed in from other states, and its weight in the filled states and at the Fermi level depends much on the projection.", "These states are calculated without spin–orbit coupling, which would split Au 5d."], "caution": "Some of these results are doubtful; see the notes after them.", "values": {"filled_shells": {"La 5d": {"electrons_per_atom": 1.9, "centre_eV": -3.57, "lower_mark_eV": -6.3, "upper_mark_eV": -0.6}, "La 4f": {"electrons_per_atom": 0.2, "centre_eV": -2.58, "lower_mark_eV": -5.3, "upper_mark_eV": -0.3}, "Pd 4d": {"electrons_per_atom": 9.4, "centre_eV": -2.53, "lower_mark_eV": -5.2, "upper_mark_eV": -1.0}, "Au 5d": {"electrons_per_atom": 9.7, "centre_eV": -4.23, "lower_mark_eV": -6.1, "upper_mark_eV": -2.3}}, "states_at_the_fermi_level_per_eV_per_atom": 0.33, "mean_states_per_eV_per_atom_in_ranges_from_the_fermi_level": {"−1.5 to 0 eV": 0.55, "−0.3 to 0 eV": 0.33, "0 to 0.3 eV": 0.28, "0 to 1.5 eV": 0.37}, "shares_at_the_fermi_level_percent": {"Au 5d": 22, "Pd 4d": 16, "La 5d": 11, "La 4f": 2, "the rest": 49}, "states_at_the_fermi_level_per_eV_per_atom_of_its_element": {"La 5d": 0.48, "La 4f": 0.068, "Pd 4d": 0.35, "Au 5d": 0.094}}, "structure": {"cell": {"a": 5.635, "b": 12.921, "c": 13.48}, "sites": [["La", "4a", 0, 0, 0], ["Pd", "8e", 0.25, 0.25, 0], ["Au", "8d", 0.25, 0, 0.25], ["Au", "16m", 0, 0.109, 0.3935], ["Au", "16m", 0, 0.1759, 0.1674]], "relaxed_in": "r²SCAN", "starting_structure": "a calculated one from the Alexandria database"}, "ground_state": {"method": "r²SCAN", "program": "our DFT code", "energy_above_hull_meV_per_atom": 19, "magnetic_order": "none"}, "notes_on_the_results": {"notes": ["Within 1.5 eV of the Fermi level the density of states, per eV and atom and averaged over about 0.1 eV, is highest (0.95) at −1.40 eV. Within 1.5 eV of the Fermi level it is lowest (0.26) at +0.25 eV.", "The rest of the states lies in shells that aren't named, such as most elements' outer s, or in no orbital, as between the atoms. At the Fermi level it is so large that the named shells are a poor description. Most metals' empty p shells aren't projected on, so their neighbours' counts and shares take in part of that weight."]}, "run_times": {"this_property": ["Our DFT code, r²SCAN single point with density of states (13 atoms, 8×8×8 k-mesh, 14×14×14 k-mesh for the density of states): 62 s on 16 vCPUs (AMD EPYC)."]}}